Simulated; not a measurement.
{"material": "amorphous SiO₂/largely crystalline HfO₂ with an oxide layer of 50% Pr and 50% Zr", "family": "dipole layers between amorphous silica and largely crystalline hafnia", "design": {"dopant": "Zr", "codopant": "Pr", "share": 50}, "added_cations_1e14_per_cm2": {"Pr": 3.63, "Zr": 3.63}, "method": "Learned potentials made this structure. NEP89 quenched the two films, and PET-MAD relaxed them, and then, with every mass set to 25 u, melted the middle of the stack at 5000 K, held it at 3200 K for 4.5 ps, cooled it to 1400 K in 9 ps and then to 100 K, and relaxed it. r²SCAN in our DFT code at 500 eV (PAW, Γ point, dipole correction) then relaxed it for up to 12 steps, towards 0.12 eV/Å. Atoms tagged 0 stayed where the potentials put them, and those tagged 2 moved as one body. The undoped stacks' and crystalline oxides' values were calculated beforehand in our DFT code, with the same PAW files. A threshold shift is the vacuum step of a blank, which is the same stack with a layer of HfO₂, less this stack's. The learned potential is poor for open 4f shells, so it melted La in place of Pr, and only the DFT relaxation tells the two apart. There Pr is trivalent, with its 4f electrons held in the core, so their levels are left out of the gap.", "check_against_measurements": "This method missed its check: for six elements, differences between mean shifts were 0.32 V off, where 0.25 was allowed and predicting no change gives 0.44. That supports a large change's direction, and not its size. The other quantities are unchecked. No measured shift was compared for Pr. No measured shift was compared for Zr.", "limits": "There is no silicon channel, gate metal or fixed charge, and the layer was put at the interface by hand. The potentials have no explicit long-range electrostatics. PET-MAD's energies favour large dipoles more than r²SCAN's do, so it probably exaggerates differences between layers. The slab's free faces can set its gap. The melt's height is fixed by an assumed volume for each oxide, which the added thickness mostly repeats.", "note": "This is one small glass. Its step scatters from glass to glass by 0.6 to 1.2 V, depending on the layer, so only the mean of many is a prediction. A state's shares are as our DFT code divides it among the atoms, and another division would give other shares.", "caution": "Some of these results are doubtful; see the notes after them.", "zero_of_the_shifts": "The blank only adds HfO₂ to HfO₂, which should shift nothing, yet its vacuum step lies 0.26 ± 0.05 V from that of the stack with no layer, for an unknown cause. So the zero of these shifts is unsure by about that much, and those from the blank were mostly more negative than the measured ones.", "threshold_shift_of_all_cells_V": {"mean": -0.477, "standard_error": 0.066, "cells": 127, "mean_from_the_stack_with_no_layer": -0.214}, "r2SCAN": {"vacuum_step_hafnia_less_silica_eV": -1.325, "slab_gap_eV": 4.414, "highest_filled_state_shares": {"O": 0.96, "Si": 0.03, "Hf": 0.0, "Pr": 0.01, "Zr": 0.0}, "lowest_empty_state_shares": {"O": 0.4, "Si": 0.02, "Hf": 0.12, "Pr": 0.11, "Zr": 0.35}, "threshold_shift_V": 0.059, "largest_force_left_eV_per_angstrom": 0.086, "dopants": {"Pr": {"effective_coordination_number": 5.72, "oxygen_bond_angstrom": 2.393, "share_of_its_oxygens_on_Si": 0.62, "share_of_its_oxygens_on_Hf": 0.46}, "Zr": {"effective_coordination_number": 4.85, "oxygen_bond_angstrom": 2.059, "share_of_its_oxygens_on_Si": 0.55, "share_of_its_oxygens_on_Hf": 0.5}}, "Si_O_Si_bridges": 40, "oxygens_on_one_Si": 17, "O_O_bonds": 0}, "structure_from_the_learned_potentials": {"cell_angstrom": [10.5, 10.5, 29.0], "elements": "O O Si O O O O O O Si Si O Si Si Si O O O Si O O O Si O O O Si Si O O Si O O O Si O Si O O Si O O O O O Si O Si O Si Si O O Si Si Si O O O O O Si O O O O Si Si O O O O Hf O O Hf Hf O O Hf O O O Hf O O O O O O O O O Hf O O O Hf Hf O O Hf O Hf O O Hf O Hf O Hf O O O Hf O Hf Hf O O O O O Hf Hf O Hf Hf Hf Hf O O O O O O Hf O O O O Hf O O O Pr O Pr Zr O Pr O Zr O O Zr O O O Zr O O O Pr O O", "tags": "0111101110000010111110111110000101101110001000100110001101101110110101012112212111112221121122221122211112222121211112222211211211111122112222221111111111111111111111", "positions_angstrom": [[4.499, 5.243, 7.937], [1.956, 2.589, 9.624], [0.644, 5.47, 16.345], [9.898, 6.475, 16.035], [6.412, 9.87, 11.756], [5.368, 9.921, 7.766], [9.026, 8.942, 16.088], [8.56, 0.93, 10.735], [0.176, 6.843, 9.286], [0.792, 3.009, 8.587], [7.914, 2.068, 6.313], [8.447, 5.785, 8.446], [2.76, 0.124, 5.572], [0.438, 2.083, 5.802], [9.111, 6.696, 9.629], [2.792, 8.955, 5.159], [10.387, 4.717, 13.283], [8.211, 7.988, 9.871], [1.442, 7.091, 10.265], [1.399, 6.489, 11.734], [1.457, 8.733, 10.473], [0.823, 3.657, 5.418], [6.965, 0.777, 11.121], [6.106, 1.092, 9.775], [9.18, 7.123, 13.654], [8.434, 3.339, 11.686], [1.839, 2.06, 11.137], [3.788, 9.513, 7.96], [1.086, 4.467, 7.868], [6.609, 2.054, 5.308], [2.963, 7.455, 5.99], [5.334, 6.678, 10.105], [4.731, 3.863, 5.682], [6.664, 1.812, 12.316], [4.171, 5.814, 9.432], [4.02, 1.155, 5.154], [3.862, 4.203, 11.976], [2.747, 6.574, 9.476], [0.52, 8.715, 14.713], [8.201, 5.135, 6.989], [9.337, 1.757, 5.56], [6.716, 5.608, 6.42], [0.348, 10.231, 18.032], [8.079, 3.522, 7.017], [2.84, 0.066, 7.192], [6.01, 0.874, 8.182], [5.336, 3.065, 16.37], [5.057, 2.26, 5.84], [9.622, 5.495, 6.219], [9.386, 2.336, 10.86], [7.091, 3.439, 12.722], [3.342, 8.028, 7.467], [1.396, 0.926, 5.112], [5.08, 5.308, 6.407], [2.748, 9.592, 10.843], [9.169, 5.641, 12.794], [7.493, 1.018, 7.503], [2.389, 0.583, 11.322], [3.928, 4.512, 10.422], [1.676, 6.366, 6.007], [5.403, 3.896, 12.505], [5.527, 7.606, 15.201], [9.884, 2.961, 9.437], [4.261, 6.503, 5.609], [3.683, 9.661, 9.559], [3.53, 8.966, 12.137], [0.707, 5.04, 6.356], [9.703, 7.8, 15.091], [0.707, 1.94, 7.384], [4.765, 0.838, 14.384], [5.08, 1.998, 7.453], [1.957, 5.899, 15.578], [9.068, 4.612, 22.349], [7.127, 4.841, 18.148], [5.508, 10.122, 20.148], [3.817, 2.025, 23.454], [7.317, 2.026, 23.456], [7.594, 5.142, 12.972], [5.566, 5.974, 23.829], [2.059, 8.834, 18.675], [2.095, 7.381, 20.087], [2.189, 0.226, 16.106], [9.17, 4.945, 20.151], [9.181, 8.98, 18.328], [0.313, 8.749, 22.073], [9.069, 3.17, 23.878], [3.816, 8.748, 22.07], [0.695, 5.168, 17.987], [3.674, 2.294, 18.11], [3.821, 6.026, 21.871], [7.114, 2.13, 17.993], [3.847, 4.854, 18.308], [7.311, 8.747, 22.071], [9.061, 9.861, 22.356], [7.315, 6.028, 21.871], [9.062, 0.726, 23.829], [1.957, 4.903, 20.228], [0.287, 6.299, 19.738], [5.564, 9.864, 22.359], [7.321, 3.498, 22.063], [2.066, 3.167, 23.872], [0.326, 1.06, 19.743], [4.119, 8.374, 14.748], [5.553, 3.554, 18.416], [2.13, 2.172, 20.185], [0.317, 6.028, 21.869], [5.569, 4.614, 22.348], [5.565, 0.729, 23.835], [0.313, 7.271, 23.459], [1.955, 10.119, 20.248], [3.815, 7.272, 23.459], [6.902, 3.202, 14.359], [9.061, 8.416, 23.883], [5.368, 0.164, 16.787], [0.263, 0.129, 15.773], [3.682, 7.731, 18.155], [7.306, 6.023, 19.756], [0.315, 2.025, 23.453], [2.064, 5.972, 23.825], [3.819, 3.496, 22.061], [2.065, 0.726, 23.826], [0.313, 0.777, 21.87], [0.406, 7.748, 18.233], [7.301, 0.931, 19.696], [7.311, 7.272, 23.46], [3.096, 3.027, 15.062], [3.833, 1.018, 19.833], [2.064, 9.859, 22.354], [5.364, 9.057, 18.186], [3.932, 6.338, 19.685], [5.546, 4.873, 20.228], [9.04, 2.035, 19.769], [3.59, 10.207, 18.338], [5.37, 5.998, 15.078], [3.822, 0.777, 21.872], [2.064, 8.415, 23.882], [3.794, 1.299, 16.24], [7.362, 9.884, 18.309], [7.312, 0.778, 21.872], [0.317, 3.497, 22.059], [5.562, 8.419, 23.888], [2.068, 4.611, 22.348], [9.065, 5.974, 23.827], [5.567, 3.172, 23.874], [0.585, 1.542, 14.354], [2.254, 7.206, 13.687], [0.308, 2.152, 11.67], [9.103, 3.385, 17.799], [4.962, 4.117, 14.713], [6.396, 8.319, 13.958], [6.854, 7.412, 11.526], [9.253, 1.309, 16.349], [2.154, 3.597, 18.712], [3.445, 5.117, 13.237], [9.206, 10.043, 20.136], [4.983, 9.733, 13.35], [0.242, 3.956, 15.866], [9.073, 6.04, 11.183], [2.708, 3.0, 12.156], [1.211, 3.337, 14.187], [8.809, 7.356, 19.437], [5.774, 7.37, 19.512], [6.093, 7.996, 16.63], [7.096, 1.174, 15.751], [5.552, 2.167, 19.93], [0.644, 2.4, 18.191]]}, "structure_after_r2SCAN": {"cell_angstrom": [10.5, 10.5, 29.0], "elements": "O O Si O O O O O O Si Si O Si Si Si O O O Si O O O Si O O O Si Si O O Si O O O Si O Si O O Si O O O O O Si O Si O Si Si O O Si Si Si O O O O O Si O O O O Si Si O O O O Hf O O Hf Hf O O Hf O O O Hf O O O O O O O O O Hf O O O Hf Hf O O Hf O Hf O O Hf O Hf O Hf O O O Hf O Hf Hf O O O O O Hf Hf O Hf Hf Hf Hf O O O O O O Hf O O O O Hf O O O Pr O Pr Zr O Pr O Zr O O Zr O O O Zr O O O Pr O O", "tags": "0111101110000010111110111110000101101110001000100110001101101110110101012112212111112221121122221122211112222121211112222211211211111122112222221111111111111111111111", "positions_angstrom": [[4.499, 5.243, 7.937], [1.941, 2.536, 9.611], [0.496, 5.334, 16.186], [9.795, 6.391, 15.908], [6.4, 9.798, 11.73], [5.368, 9.921, 7.766], [8.982, 8.871, 15.917], [8.544, 0.87, 10.69], [0.191, 6.812, 9.221], [0.792, 3.009, 8.587], [7.914, 2.068, 6.313], [8.447, 5.785, 8.446], [2.76, 0.124, 5.572], [0.438, 2.083, 5.802], [9.129, 6.72, 9.579], [2.792, 8.955, 5.159], [10.307, 4.628, 13.176], [8.278, 8.036, 9.831], [1.432, 7.066, 10.223], [1.358, 6.442, 11.679], [1.411, 8.705, 10.429], [0.823, 3.657, 5.418], [6.956, 0.711, 11.104], [6.083, 1.08, 9.78], [9.085, 7.047, 13.527], [8.358, 3.304, 11.572], [1.786, 1.997, 11.114], [3.788, 9.513, 7.96], [1.086, 4.467, 7.868], [6.609, 2.054, 5.308], [2.963, 7.455, 5.99], [5.324, 6.583, 10.176], [4.731, 3.863, 5.682], [6.698, 1.722, 12.333], [4.161, 5.786, 9.435], [4.02, 1.155, 5.154], [3.806, 4.134, 11.897], [2.768, 6.598, 9.461], [0.494, 8.556, 14.576], [8.201, 5.135, 6.989], [9.337, 1.757, 5.56], [6.716, 5.608, 6.42], [0.313, 10.117, 17.851], [8.079, 3.522, 7.017], [2.84, 0.066, 7.192], [6.01, 0.874, 8.182], [5.279, 2.89, 16.226], [5.057, 2.26, 5.84], [9.622, 5.495, 6.219], [9.343, 2.294, 10.796], [7.037, 3.396, 12.633], [3.342, 8.028, 7.467], [1.396, 0.926, 5.112], [5.08, 5.308, 6.407], [2.7, 9.548, 10.822], [9.11, 5.562, 12.682], [7.493, 1.018, 7.503], [2.332, 0.525, 11.332], [3.835, 4.453, 10.352], [1.676, 6.366, 6.007], [5.335, 3.76, 12.403], [5.532, 7.447, 15.101], [9.868, 2.946, 9.4], [4.261, 6.503, 5.609], [3.662, 9.658, 9.558], [3.467, 8.882, 12.107], [0.707, 5.04, 6.356], [9.639, 7.705, 14.945], [0.707, 1.94, 7.384], [4.699, 0.773, 14.233], [5.08, 1.998, 7.453], [1.821, 5.676, 15.396], [9.036, 4.486, 22.155], [7.099, 4.71, 17.966], [5.449, 9.995, 19.95], [3.785, 1.9, 23.261], [7.285, 1.9, 23.263], [7.513, 5.103, 12.831], [5.534, 5.849, 23.636], [2.032, 8.718, 18.469], [2.068, 7.27, 19.885], [2.133, 0.053, 15.906], [9.135, 4.818, 19.959], [9.137, 8.865, 18.155], [0.281, 8.623, 21.879], [9.038, 3.044, 23.685], [3.784, 8.622, 21.876], [0.609, 5.042, 17.82], [3.645, 2.181, 17.961], [3.789, 5.9, 21.677], [7.062, 2.007, 17.828], [3.814, 4.745, 18.121], [7.279, 8.621, 21.878], [9.029, 9.735, 22.162], [7.283, 5.902, 21.677], [9.03, 0.6, 23.635], [1.921, 4.792, 20.037], [0.245, 6.189, 19.555], [5.532, 9.739, 22.165], [7.289, 3.372, 21.869], [2.034, 3.042, 23.679], [0.306, 0.938, 19.557], [4.121, 8.239, 14.691], [5.523, 3.434, 18.254], [2.1, 2.069, 20.023], [0.285, 5.903, 21.676], [5.537, 4.488, 22.154], [5.533, 0.604, 23.642], [0.282, 7.146, 23.265], [1.95, 10.0, 20.044], [3.783, 7.146, 23.265], [6.859, 3.207, 14.274], [9.029, 8.29, 23.69], [5.365, -0.042, 16.53], [0.19, 0.014, 15.637], [3.66, 7.628, 17.97], [7.271, 5.901, 19.562], [0.283, 1.899, 23.259], [2.033, 5.847, 23.632], [3.787, 3.371, 21.867], [2.033, 0.6, 23.632], [0.281, 0.652, 21.676], [0.373, 7.637, 18.06], [7.26, 0.809, 19.516], [7.279, 7.146, 23.266], [2.991, 2.905, 15.001], [3.792, 0.898, 19.647], [2.033, 9.734, 22.16], [5.343, 8.937, 17.993], [3.9, 6.223, 19.493], [5.516, 4.744, 20.038], [9.012, 1.891, 19.598], [3.554, 10.136, 18.087], [5.323, 5.848, 14.995], [3.791, 0.652, 21.678], [2.033, 8.289, 23.688], [3.743, 1.108, 16.13], [7.321, 9.756, 18.167], [7.28, 0.652, 21.679], [0.285, 3.372, 21.865], [5.53, 8.293, 23.694], [2.037, 4.486, 22.154], [9.033, 5.849, 23.634], [5.536, 3.046, 23.68], [0.506, 1.451, 14.245], [2.246, 7.117, 13.631], [0.252, 2.105, 11.628], [9.062, 3.249, 17.674], [4.862, 3.994, 14.608], [6.377, 8.168, 13.858], [6.918, 7.383, 11.49], [9.19, 1.195, 16.23], [2.119, 3.48, 18.535], [3.427, 5.06, 13.158], [9.193, 9.907, 19.954], [4.94, 9.616, 13.298], [0.029, 3.833, 15.735], [9.043, 6.009, 11.097], [2.646, 2.948, 12.125], [1.127, 3.244, 14.108], [8.771, 7.23, 19.241], [5.738, 7.241, 19.342], [6.128, 7.805, 16.529], [7.027, 1.192, 15.57], [5.516, 2.043, 19.77], [0.638, 2.261, 18.014]]}, "notes_on_the_results": {"known_limit": "Where our DFT code holds a lanthanide's 4f shell in the core, it uses pslibrary's PAW files with an added f projector. That projector was set by agreement with VASP, so a repeat in VASP isn't wholly independent. "}, "run_times": ["melt and quench of 2 cells with the learned potential PET-MAD, 64 runs (166 atoms): 2,256 to 5,454 s each on 4 vCPUs (AMD EPYC, Intel Xeon).", "r²SCAN relaxation in our DFT code, 128 runs (166 atoms): 138 to 1,035 s each on 16 vCPUs (AMD EPYC, Intel Xeon).", "HSE06 single point in our DFT code, 4 runs (166 atoms): 427 to 1,024 s each on 16 vCPUs (AMD EPYC, Intel Xeon)."]}